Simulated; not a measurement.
{"material": "amorphous Ti₆₁W₁₈Co₁₅Mo₆", "nominal_atomic_percent": {"Co": 15.0, "Mo": 6.0, "Ti": 61.0, "W": 18.0}, "how_its_cells_were_made": "The learned potential PET-OMat-S 1.0 cooled 6 melts of about 100 atoms (starting temperature 2000 to 2200 K) at 16 to 47 K/ps, with its pressure corrected to DFT's, to 45% of their starting temperature, and then to 300 K in a few ps. VASP, in r²SCAN at one k-point, with collinear spin from a ferromagnetic start, then relaxed each glass's atoms and volume at 0 K. So fast a quench leaves more disorder than a real glass has, and the composition may really crystallise or unmix.", "cell": "Number 2 of 6. One cell's values scatter about the glass's.", "atoms_in_the_cell": {"Co": 16, "Mo": 6, "Ti": 62, "W": 18}, "structure": {"method": "A learned potential's quench, relaxed in r²SCAN by VASP.", "cubic_cell_side_angstrom": 11.699, "positions_angstrom": {"Co": [[8.14, 9.81, 0.58], [5.13, 0.53, 11.25], [3.97, 1.02, 4.38], [1.15, 10.65, 6.38], [9.67, 4.31, 3.97], [6.38, 6.1, 6.29], [7.07, 0.44, 9.19], [6.25, 3.76, 2.89], [9.61, 2.1, 0.35], [4.61, 0.96, 6.72], [7.24, 3.1, 0.53], [4.34, 9.43, 10.62], [1.62, 2.52, 3.95], [0.62, 1.35, 0.52], [0.23, 7.84, 2.18], [3.86, 5.2, 1.95]], "Mo": [[9.69, 6.95, 2.89], [3.19, 8.46, 4.75], [9.21, 5.66, 6.21], [1.56, 8.67, 0.11], [9.11, 1.69, 5.1], [9.94, 9.46, 3.18]], "Ti": [[3.53, 10.42, 6.49], [5.22, 5.53, 8.78], [5.98, 5.21, 0.9], [2.22, 5.06, 4.83], [5.62, 1.13, 2.16], [5.75, 10.13, 1.01], [2.36, 9.56, 9.21], [0.18, 7.63, 9.74], [9.13, 0.5, 7.75], [3.97, 3.14, 3.47], [8.02, 7.36, 1.0], [11.45, 6.81, 4.87], [11.38, 2.29, 2.54], [1.04, 4.83, 9.94], [11.16, 3.7, 0.03], [6.85, 9.98, 10.05], [10.61, 9.87, 5.93], [8.35, 2.24, 2.64], [5.21, 7.84, 2.62], [8.91, 4.65, 1.58], [3.8, 6.81, 6.68], [6.75, 1.98, 7.42], [11.56, 1.01, 6.41], [1.89, 0.01, 4.27], [3.9, 2.59, 8.66], [11.08, 1.41, 9.81], [1.76, 0.4, 8.43], [4.93, 3.73, 6.24], [0.28, 5.57, 7.28], [3.0, 11.23, 11.47], [4.56, 11.54, 9.01], [9.99, 5.42, 9.23], [3.12, 9.77, 2.32], [5.08, 8.59, 8.29], [1.25, 8.24, 6.99], [7.31, 6.17, 3.67], [4.82, 5.73, 4.29], [11.55, 3.56, 5.21], [0.84, 9.2, 4.06], [2.73, 4.67, 7.72], [5.28, 10.68, 4.04], [3.9, 7.53, 0.43], [6.16, 10.88, 6.95], [8.64, 2.68, 9.87], [0.03, 5.09, 2.68], [8.58, 7.97, 5.47], [5.88, 8.36, 5.45], [7.46, 0.67, 0.07], [10.07, 11.68, 1.09], [2.88, 6.99, 9.51], [6.07, 2.95, 10.22], [10.66, 0.06, 3.86], [4.39, 2.72, 0.64], [2.11, 2.15, 10.71], [8.07, 10.78, 5.23], [9.72, 3.34, 7.2], [3.66, 4.72, 10.88], [11.15, 10.16, 8.51], [1.98, 3.68, 1.43], [6.17, 7.43, 10.7], [7.44, 3.82, 5.16], [2.52, 2.12, 6.18]], "W": [[9.39, 11.06, 10.24], [0.39, 10.9, 10.79], [10.63, 6.37, 0.19], [10.32, 7.67, 7.54], [7.47, 4.44, 8.07], [7.91, 5.4, 10.66], [7.6, 7.14, 8.21], [0.65, 2.98, 8.08], [9.09, 8.12, 10.13], [10.5, 9.0, 0.46], [6.41, 1.38, 4.76], [8.37, 9.64, 7.79], [7.39, 8.91, 3.16], [7.77, 11.44, 2.72], [0.72, 10.78, 1.85], [2.41, 6.98, 2.85], [2.71, 1.06, 1.89], [1.57, 6.15, 0.4]]}}, "density": {"method": "The volume that VASP's r²SCAN gave after the learned potential's quench.", "known_error": "Against 31 measured amorphous metals it was 3% high on average, and its root-mean-square error in a change was 9%.", "g_per_cm3": 8.08}}